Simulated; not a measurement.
{"material": "amorphous Y₀.₈Si₀.₂O₁.₃₇N₀.₁₅ on GaN", "family": "amorphous insulators on GaN and silicon carbide", "design": {"channel": "GaN", "host": "Y", "guest": "Si", "share": 0.2, "nitrogen": 0.1}, "what": "one cell of amorphous Y₀.₈Si₀.₂O₁.₃₇N₀.₁₅", "formula": "Y32N6O55Si8", "method": "Quenched from the melt with the learned potential PET-MAD, which also gave the vibrations, and relaxed with its cell in r²SCAN (our DFT code). The gap with vibrations is from one snapshot, so its difference from the gap at rest is noisy. A gap is at Γ. It passes over one filled level for every 20 anions, and up to as many empty ones that are spread over fewer than ten atoms. The optical permittivity is from r²SCAN in VASP.", "check_against_measurements": {"summary": "Barriers for holes were compared with 18 photoemission values from three groups, mostly of simple oxides on GaN. A change of insulator within one group's values was 0.63 eV off, against 1.03 eV for predicting no change, but among the metal oxides alone it was hardly better than predicting no change. Barriers for electrons failed the same check (1.6 eV off, no better than no change), and oxynitrides, the interface's own dipole and the other properties are unchecked.", "properties": {"barrier for holes": {"bar": "missed, with an error in a change of 0.63 eV, where 0.5 was allowed and predicting no change gives 1.03", "least_change_taken_as_resolved": "0.65 eV"}}, "failed": {"barrier for electrons": "an error in a change of 1.63 eV, against a bar of 0.50 and 1.60 for predicting no change"}}, "known_limit": "Against 12 measured cases on GaN and SiC, ten of this method's conduction edges were within about 0.8 eV, as often high as low. MgO's was about 3 eV too low, and that of an oxide of Al and Ti 1.5 eV too high. So a change in the barrier for electrons between insulators was no better than predicting none.", "caveats": ["By our own rule, a cell is partly crystallised if its cations' strongest Bragg peak is over half a perfect crystal's. Glassy ones have 0.15 to 0.4 of it, and some lie between.", "The hybrid's gaps of these glasses can miss those of real films by about 2 eV either way. Silica's is 9.9 eV against a measured 8.9 (Afanas'ev and Stesmans, 2000), and MgO's barriers on GaN are 2.3 eV for holes and 0.1 for electrons, against a measured 1.2 and 2.8 (Supardan and colleagues, 2019)."], "quench_ps": 13.8, "partly_crystallised": false, "density_g_cm3": 4.712, "optical_permittivity_zz": 3.78, "gap_ev": {"r2scan": 3.708, "hse06": 4.564, "dielectric_dependent_pbe0": 5.409, "dielectric_dependent_pbe0_with_vibrations": 5.446}, "cations": {"Si": {"anions_around": 4.0, "median_bond_angstrom": 1.638}, "Y": {"anions_around": 6.5, "median_bond_angstrom": 2.312}}, "largest_force_left_ev_angstrom": 0.035, "structure_from_learned_potential": {"lattice_angstrom": [[11.398, 0.0, 0.0], [0.0, 11.398, 0.0], [0.0, 0.0, 11.398]], "sites_fractional": [["O", 0.0534, 0.0769, 0.6587], ["O", 0.4764, 0.7686, 0.6872], ["O", 0.9385, 0.418, 0.036], ["O", 0.2223, 0.0652, 0.2382], ["Y", 0.5222, 0.5892, 0.7224], ["O", 0.8242, 0.9454, 0.1875], ["O", 0.6303, 0.1275, 0.3489], ["O", 0.9527, 0.4711, 0.7799], ["N", 0.0527, 0.6275, 0.4386], ["Si", 0.5208, 0.7312, 0.9957], ["Y", 0.8054, 0.0542, 0.3577], ["O", 0.3829, 0.9083, 0.1783], ["O", 0.3661, 0.9802, 0.4027], ["Si", 0.5002, 0.6307, 0.4029], ["O", 0.6063, 0.2193, 0.7716], ["O", 0.7059, 0.8771, 0.4043], ["Si", 0.9853, 0.6213, 0.3023], ["O", 0.1268, 0.7564, 0.811], ["Y", 0.33, 0.2349, 0.1841], ["O", 0.2275, 0.1791, 0.5045], ["Y", 0.6671, 0.4384, 0.5008], ["Y", 0.0788, 0.1783, 0.3297], ["Y", 0.8584, 0.8009, 0.5118], ["Y", 0.5214, 0.4713, 0.1934], ["O", 0.4646, 0.6203, 0.0675], ["Y", 0.2958, 0.3653, 0.4758], ["Y", 0.1636, 0.9479, 0.5114], ["Y", 0.7123, 0.053, 0.7114], ["O", 0.3944, 0.5337, 0.3837], ["O", 0.5983, 0.6145, 0.2985], ["Y", 0.0662, 0.6997, 0.9935], ["N", 0.8402, 0.4574, 0.557], ["O", 0.537, 0.2482, 0.1617], ["Y", 0.1608, 0.0675, 0.0275], ["Si", 0.3013, 0.9509, 0.2811], ["O", 0.2052, 0.9971, 0.8506], ["Si", 0.8481, 0.5248, 0.6872], ["Y", 0.5523, 0.8562, 0.5368], ["Y", 0.8215, 0.3461, 0.1769], ["Y", 0.0238, 0.9357, 0.8018], ["O", 0.8963, 0.1997, 0.2655], ["Y", 0.8171, 0.0312, 0.0143], ["N", 0.4362, 0.2697, 0.3696], ["O", 0.0055, 0.9956, 0.3766], ["Y", 0.1128, 0.4397, 0.1435], ["Y", 0.7618, 0.7546, 0.8004], ["Y", 0.0091, 0.4282, 0.4687], ["Y", 0.3572, 0.5046, 0.9606], ["O", 0.4184, 0.8133, 0.9337], ["O", 0.3323, 0.5624, 0.7806], ["O", 0.1972, 0.8583, 0.321], ["O", 0.8383, 0.0554, 0.5563], ["O", 0.5336, 0.4038, 0.6356], ["O", 0.8276, 0.9369, 0.8417], ["O", 0.89, 0.6664, 0.6649], ["O", 0.98, 0.2345, 0.5035], ["N", 0.8795, 0.726, 0.3048], ["O", 0.7935, 0.229, 0.0094], ["O", 0.5993, 0.8177, 0.0769], ["O", 0.475, 0.3736, 0.8644], ["Y", 0.9516, 0.2718, 0.8885], ["Si", 0.5663, 0.2431, 0.3051], ["O", 0.5767, 0.6117, 0.5232], ["O", 0.9414, 0.4789, 0.2809], ["Y", 0.313, 0.832, 0.7556], ["O", 0.3547, 0.1276, 0.0265], ["O", 0.5648, 0.0334, 0.5989], ["Y", 0.7929, 0.5242, 0.9476], ["Y", 0.6068, 0.2504, 0.9729], ["O", 0.1405, 0.2835, 0.8321], ["O", 0.8803, 0.6901, 0.9495], ["O", 0.9899, 0.0931, 0.9386], ["O", 0.63, 0.0598, 0.9639], ["O", 0.0651, 0.8889, 0.049], ["O", 0.6034, 0.6748, 0.8948], ["O", 0.1673, 0.5275, 0.9707], ["O", 0.1619, 0.3637, 0.3401], ["O", 0.3082, 0.989, 0.6392], ["O", 0.0162, 0.8572, 0.6085], ["Y", 0.0109, 0.8626, 0.2321], ["Y", 0.2255, 0.1448, 0.7227], ["O", 0.1619, 0.4636, 0.5919], ["O", 0.6674, 0.4357, 0.07], ["O", 0.7194, 0.8475, 0.6418], ["N", 0.0926, 0.6485, 0.1977], ["Y", 0.7085, 0.7867, 0.2409], ["O", 0.4389, 0.7554, 0.3998], ["Y", 0.2386, 0.6798, 0.3735], ["Y", 0.154, 0.4594, 0.782], ["Y", 0.4219, 0.1182, 0.5126], ["Si", 0.501, 0.3082, 0.7369], ["N", 0.7234, 0.5403, 0.7647], ["O", 0.8688, 0.1983, 0.723], ["O", 0.6573, 0.3597, 0.3178], ["O", 0.1339, 0.2435, 0.1299], ["Si", 0.9376, 0.1479, 0.6071], ["O", 0.3866, 0.2462, 0.6768], ["O", 0.2361, 0.7678, 0.5565], ["Y", 0.0893, 0.6783, 0.6274], ["Y", 0.4706, 0.9768, 0.0285], ["O", 0.3379, 0.4173, 0.1309]]}, "structure_after_r2scan": {"lattice_angstrom": [[10.45, 0.029, -0.089], [0.029, 12.004, 0.169], [-0.089, 0.169, 11.335]], "sites_fractional": [["O", 0.0571, 0.0681, 0.6472], ["O", 0.5173, 0.7881, 0.7432], ["O", 0.9393, 0.3939, 0.0316], ["O", 0.2576, 0.0507, 0.2324], ["Y", 0.506, 0.6008, 0.7254], ["O", 0.7983, 0.942, 0.1936], ["O", 0.6137, 0.1383, 0.396], ["O", 0.901, 0.4398, 0.7911], ["N", 0.064, 0.6219, 0.4039], ["Si", 0.4683, 0.7157, 0.0195], ["Y", 0.7963, 0.035, 0.3713], ["O", 0.4585, 0.9212, 0.1972], ["O", 0.3942, 0.9675, 0.419], ["Si", 0.4939, 0.634, 0.4131], ["O", 0.5881, 0.2309, 0.7658], ["O", 0.7055, 0.865, 0.4185], ["Si", 0.9756, 0.6211, 0.2714], ["O", 0.1173, 0.8193, 0.7998], ["Y", 0.3455, 0.2314, 0.2149], ["O", 0.2711, 0.1867, 0.4218], ["Y", 0.6492, 0.4505, 0.4941], ["Y", 0.0779, 0.1742, 0.3278], ["Y", 0.856, 0.7195, 0.4924], ["Y", 0.5223, 0.4637, 0.2003], ["O", 0.4173, 0.635, 0.1303], ["Y", 0.2961, 0.3706, 0.4754], ["Y", 0.1854, 0.937, 0.4993], ["Y", 0.6991, 0.0747, 0.7421], ["O", 0.3616, 0.562, 0.4161], ["O", 0.6019, 0.5685, 0.3385], ["Y", 0.0712, 0.7307, 0.973], ["N", 0.8289, 0.5198, 0.5526], ["O", 0.589, 0.2584, 0.1888], ["Y", 0.1699, 0.0686, 0.0422], ["Si", 0.3435, 0.9453, 0.2849], ["O", 0.2914, 0.0164, 0.8896], ["Si", 0.8493, 0.5448, 0.699], ["Y", 0.5452, 0.847, 0.5474], ["Y", 0.8111, 0.3188, 0.1646], ["Y", 0.956, 0.898, 0.7019], ["O", 0.8821, 0.1701, 0.2533], ["Y", 0.8417, 0.0244, 0.0155], ["N", 0.4781, 0.3377, 0.3729], ["O", 0.017, 0.9979, 0.3721], ["Y", 0.1104, 0.43, 0.136], ["Y", 0.7143, 0.7735, 0.8335], ["Y", 0.99, 0.4359, 0.4482], ["Y", 0.3484, 0.5035, 0.9522], ["O", 0.3537, 0.7978, 0.9694], ["O", 0.2986, 0.5712, 0.7589], ["O", 0.2266, 0.8525, 0.3056], ["O", 0.8318, 0.0514, 0.5685], ["O", 0.5145, 0.4217, 0.6421], ["O", 0.8185, 0.9412, 0.8431], ["O", 0.9865, 0.6191, 0.7001], ["O", 0.9778, 0.2359, 0.4998], ["N", 0.8541, 0.7153, 0.2836], ["O", 0.7814, 0.2101, 0.004], ["O", 0.5934, 0.7944, 0.04], ["O", 0.4383, 0.3633, 0.8611], ["Y", 0.9398, 0.2703, 0.8845], ["Si", 0.605, 0.2612, 0.3349], ["O", 0.5627, 0.6421, 0.5413], ["O", 0.9329, 0.4868, 0.2518], ["Y", 0.316, 0.8608, 0.7684], ["O", 0.4046, 0.1456, 0.0542], ["O", 0.567, 0.0076, 0.6241], ["Y", 0.8027, 0.5278, 0.9536], ["Y", 0.5723, 0.233, 0.9788], ["O", 0.1374, 0.2963, 0.8219], ["O", 0.8716, 0.6981, 0.9553], ["O", 0.0128, 0.1056, 0.9292], ["O", 0.6228, 0.0527, 0.936], ["O", 0.0443, 0.9141, 0.0661], ["O", 0.5082, 0.622, 0.9252], ["O", 0.1486, 0.537, 0.9605], ["O", 0.1504, 0.3701, 0.3325], ["O", 0.3009, 0.0145, 0.641], ["O", 0.032, 0.8167, 0.5439], ["Y", 0.9999, 0.8602, 0.2409], ["Y", 0.2143, 0.139, 0.7564], ["O", 0.1479, 0.4564, 0.5792], ["O", 0.6613, 0.4378, 0.0651], ["O", 0.782, 0.8051, 0.6522], ["N", 0.0854, 0.6613, 0.1663], ["Y", 0.667, 0.8027, 0.2413], ["O", 0.4707, 0.7544, 0.3552], ["Y", 0.2552, 0.6754, 0.2814], ["Y", 0.1179, 0.4694, 0.7711], ["Y", 0.4371, 0.1171, 0.5241], ["Si", 0.4752, 0.3191, 0.7312], ["N", 0.721, 0.5897, 0.7758], ["O", 0.8651, 0.2017, 0.7151], ["O", 0.7318, 0.3401, 0.3578], ["O", 0.1437, 0.2336, 0.1426], ["Si", 0.9348, 0.1482, 0.6027], ["O", 0.3625, 0.2537, 0.6569], ["O", 0.3022, 0.7914, 0.5814], ["Y", 0.1576, 0.6589, 0.5817], ["Y", 0.4625, 0.9716, 0.0106], ["O", 0.3396, 0.4057, 0.1235]]}, "run_times": ["r²SCAN and HSE06 on the channel's crystal in our DFT code (4 atoms): 11 s on 16 vCPUs (Intel Xeon).", "melt, quench and vibrations of the glass with PET-MAD, 6 runs (101 atoms): 1,606 to 2,241 s each on 4 vCPUs (AMD EPYC).", "r²SCAN relaxation of the glass in our DFT code, 6 runs (101 atoms): 169 to 1,424 s each on 16 vCPUs (Intel Xeon).", "levels of the glass in our DFT code, once with HSE06 and twice with dielectric-dependent PBE0, 6 runs (101 atoms): 273 to 439 s each on 16 vCPUs (Intel Xeon).", "melt and quench of the insulator on the channel with PET-MAD, 10 runs (290 atoms): 866 to 1,976 s each on 16 vCPUs (AMD EPYC, Intel Xeon).", "r²SCAN relaxation of the stack in our DFT code, 10 runs (380 atoms): 335 to 1,634 s each on 16 vCPUs (Intel Xeon)."]}